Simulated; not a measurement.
{"formula": "SmPd2Ga", "space_group": "Pnma", "property": "Bader charges", "method": {"name": "r²SCAN, with Bader's analysis of the density", "program": "our DFT code", "known_error": "In our tests on ten compounds of lanthanides with 4f in the core, our DFT code's charge on the lanthanide was 0.03 to 0.08 e higher than VASP's, and no other element's differed by more."}, "notes": ["A Bader charge is not an oxidation state: in a salt it's usually smaller, and in an alloy it also counts how the atoms share the space.", "Our own script averages the atoms' charges, and gives any maximum of the density on a bond between two like atoms of a non-metal or metalloid to those atoms.", "Electrons between the atoms, as in an electride, count as an atom's unless the density has a maximum there.", "The remaining notes are on the crystal's structure and ground state.", "Sm is calculated as trivalent, with its 4f electrons held in the core, so their moment and levels are left out. Its PAW file is pslibrary's, regenerated with an added f projector that was set by agreement with VASP."], "values": {"mean_charges_e": {"Sm": 1.59, "Pd": -0.86, "Ga": 0.13}, "mean_basin_volumes_Å3": {"Sm": 18.3, "Pd": 20.9, "Ga": 14.7}}, "structure": {"cell": {"a": 7.457, "b": 7.087, "c": 5.665}, "sites": [["Sm", "4c", 0.0327, 0.25, 0.148], ["Pd", "8d", 0.1794, 0.0526, 0.5886], ["Ga", "4c", 0.3815, 0.25, 0.8525]], "relaxed_in": "r²SCAN", "starting_structure": "a calculated one from the Materials Project"}, "ground_state": {"method": "r²SCAN", "program": "our DFT code", "energy_above_hull_meV_per_atom": 0, "magnetic_order_without_4f_moments": "none"}, "run_times": {"this_property": ["Our DFT code, r²SCAN single point with Bader charges (16 atoms, 300 k-points): 28 s on 16 vCPUs (AMD EPYC)."]}}